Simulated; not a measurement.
{"formula": "Y2Ru5ZnB2", "space_group": "P4/mbm", "property": "Mössbauer parameters", "of": {"nucleus": "99Ru"}, "method": {"name": "r²SCAN", "program": "dft", "known_error": "In our tests its isomer shifts missed 11 measured ones by 0.06 mm/s on average, of a range of 1.9."}, "notes": ["The parameters are for atoms at rest. Velocities are for the γ ray of 89.4 keV. The coupling is eQVzz, for the excited level's tabulated quadrupole moment Q of +231 mb (Stone, IAEA, INDC(NDS)-0833, 2021). A site's number counts its element's sites in the structure's order.", "The isomer shift is against Ru metal, from the density at the nucleus by a straight line that is fitted to the measured shifts of 11 sites. Four of those are complex ions, which we calculated in salts of our own choice. We haven't compared this nucleus's calculated couplings with measured ones.", "Where the asymmetry is near 1, the signs and Vzz's axis say little."], "values": {"sites": {"Ru1": {"isomer_shift_mm_per_s": -0.15, "quadrupole_coupling_mm_per_s": -0.64, "Vzz_1e21_V_per_m2": -8.24, "asymmetry": 0.9, "Vzz_axis": "at right angles to c"}, "Ru2": {"isomer_shift_mm_per_s": -0.31, "quadrupole_coupling_mm_per_s": 0.35, "Vzz_1e21_V_per_m2": 4.5, "asymmetry": 0.22, "Vzz_axis": "at right angles to c"}}, "mean_isomer_shift_mm_per_s": -0.27}, "structure": {"cell": {"a": 9.498, "c": 3.106}, "sites": [["Y", "4g", 0.1752, 0.6752, 0], ["Ru", "2c", 0, 0.5, 0.5], ["Ru", "8j", 0.0703, 0.218, 0.5], ["Zn", "2a", 0, 0, 0], ["B", "4g", 0.3757, 0.8757, 0]], "relaxed_in": "r²SCAN", "starting_structure": "a calculated one from the Alexandria database"}, "ground_state": {"method": "r²SCAN", "program": "dft", "energy_above_hull_meV_per_atom": 53, "magnetic_order": "none"}, "notes_on_the_results": {"notes": ["By Löwdin's projections, Ru1's d orbitals hold 7.29 electrons, and dxy + dx²−y² − (dxz + dyz)/2 − dz² is +0.27, with z along the axis of Vzz; Ru2's d orbitals hold 7.44 electrons, and dxy + dx²−y² − (dxz + dyz)/2 − dz² is −0.29, with z along the axis of Vzz. These counts move charge from anions to cations, so they compare only between sites with like neighbours, and to about 0.03 electron. A positive imbalance makes Vzz more positive, but uneven p orbitals, which aren't counted, often outweigh it."]}, "run_times": {"this_property": ["r²SCAN single point with electric field gradients, 2 runs (20 atoms): 9 s (324 k-points) and 20 s (640 k-points) on 16 vCPUs.", "r²SCAN single point (20 atoms, 324 k-points): 26 s on 16 vCPUs (Intel Xeon).", "Together these used 15 vCPU-minutes."]}}